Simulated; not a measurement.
{"formula": "Rb2VOF5", "space_group": "I4mm", "property": "effective masses", "method": {"name": "r²SCAN without spin–orbit coupling or phonons, as the bare bands' conductivity masses, averaged over each edge's carriers at 300 K", "program": "The DFT code and BoltzTraP2 26.3.1"}, "notes": ["A carrier's mass is the harmonic mean over directions.", "The distance to the next band is the least at one k-point, among the states within 0.1 eV of the edge.", "A density-of-states mass gives the effective density of states at 300 K, and can lie under the conductivity mass where a band isn't parabolic.", "Values are capped at 50 mₑ. A heavier mass is only rough, and the interpolation's noise can make it far too light.", "Coordinates of k are in the reciprocal axes of the conventional cell.", "The remaining notes are on the crystal's structure and ground state.", "In a chromate or an alkali metal's vanadate, the gap in r²SCAN can be too wide, as four were by 15 to 23% in our tests."], "caution": "Some of these results are doubtful; see the notes after them.", "structure": {"cell": {"a": 5.95, "c": 8.766}, "sites": [["Rb", "4b", 0, 0.5, 0], ["V", "2a", 0, 0, 0.2395], ["O", "2a", 0, 0, 0.0555], ["F", "2a", 0, 0, 0.4647], ["F", "8c", 0.2171, 0.2171, 0.2604]], "relaxed_in": "r²SCAN", "starting_structure": "a calculated one from the Alexandria database"}, "values": {"electron_mass_mₑ": 23, "electron_masses_by_direction_mₑ": {"in the ab plane": 16, "along c": "over 50"}, "electron_density_of_states_mass_mₑ": 15, "effective_density_of_conduction_states_at_300_K_per_cm3": 1.4e+21, "conduction_bottom_at": "zone-boundary point k = (0, 0, 1)", "distance_to_the_next_conduction_band_eV": 0.82, "hole_mass_mₑ": 20, "hole_masses_by_direction_mₑ": {"in the ab plane": 26, "along c": 14}, "hole_density_of_states_mass_mₑ": 23, "effective_density_of_valence_states_at_300_K_per_cm3": 2.9e+21, "valence_top_at": "Γ", "distance_to_the_next_valence_band_eV": 0.0}, "ground_state": {"method": "r²SCAN", "program": "dft", "energy_above_hull_meV_per_atom": 0, "magnetic_order": "none"}, "notes_on_the_results": {"notes": ["Electrons, whose edge lies at the zone-boundary point k = (0, 0, 1): 16.4 mₑ in the ab plane and 96 along c, with a harmonic mean of 22.7. Their density-of-states mass, with all bands and valleys, is 14.5 mₑ. At the edge's own wavevector, the next band lies 1.06 eV higher. Among the states within 0.1 eV of the edge, that vertical distance falls to about 0.82 eV.", "Two bands meet at the valence top, to within 5 meV.", "HSE06 puts the valence top near k = (0.2, 0.2, 0), so the holes' masses may differ from these."], "on_the_method": {"known_error": "We have no test on bands as narrow as its electrons' and holes', whose masses depend strongly on the functional, and whose real carriers often hop as small polarons."}}, "run_times": {"this_property": ["r²SCAN single point with band energies, 2 runs (9 atoms, 75 k-points): 11 s (bands at 40 k-points) and 27 s (bands at 84 k-points) on 4 vCPUs (Intel Xeon).", "r²SCAN single point with band energies, 2 runs (9 atoms, 75 k-points, bands at 320 k-points): 8 to 19 s each on 16 vCPUs.", "BoltzTraP2, band interpolation and Boltzmann transport (9 atoms, 6 bands, 84 irreducible k-points): 7 s on 4 vCPUs (Intel Xeon).", "Together these used 10 vCPU-minutes."]}}